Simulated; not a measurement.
{"formula": "BaPd3Zn2", "space_group": "P6/mmm", "property": "electron–phonon coupling and superconductivity", "method": {"name": "Harmonic phonons and their coupling to the electrons by linear response in r²SCAN, without spin–orbit coupling, and then the isotropic Eliashberg equations, with an assumed μ* of 0.13, the conventional value (arXiv:cond-mat/9604124), which we take at the phonons' root mean square energy", "program": "dft", "known_error": "In our tests on 39 superconductors it gave 0.3 to 5.5 times the measured transition temperature, and typically 1.3 times, on 20 its λ was typically 1.5 times the value inferred from experiment, and a few metals that hardly superconduct, or don't, got transitions of up to 12 K."}, "notes": ["The mesh of phonons stands for a supercell 12 Å wide. The electrons' smearing of 0.4 eV, with which the phonons were calculated, can hide a weak charge-density wave. For the sums over the Fermi surface, the phonons and their coupling were interpolated onto a much denser mesh.", "With an eighth of the points on the mesh for the Fermi surface, λ comes out within 1%. The full mesh's density of states is within 3% of the converged one. The phonons' own mesh wasn't refined. At q = (0, 0, 0.5) and q = (0.5, 0, 0.5) in the reciprocal axes of the cell that is given, where a distortion would double the primitive cell, the phonons are merely interpolated, so an instability there could be missed.", "A transition temperature of zero means that none was found down to 0.1 K."], "structure": {"cell": {"a": 5.749, "c": 3.971}, "sites": [["Ba", "1a", 0, 0, 0], ["Pd", "3g", 0.5, 0, 0.5], ["Zn", "2c", "1/3", "2/3", 0]], "relaxed_in": "r²SCAN", "starting_structure": "a calculated one from the Alexandria database"}, "values": {"electron_phonon_coupling_lambda": 0.22, "lambda_by_the_element_that_moves": {"Ba": 0.05, "Pd": 0.11, "Zn": 0.06}, "three_lowest_branches_share_of_lambda_percent": 32, "most_strongly_coupled_share_of_the_zone_that_gives_half_of_lambda_percent": 38, "superconducting_temperature_K": 0.0, "superconducting_temperature_at_other_mu_star_K": {"0.10": 0, "0.16": 0}, "superconducting_temperature_anisotropic_K": 0.0, "sommerfeld_coefficient_with_phonon_enhancement_mJ_per_K2_per_mol_of_formula_units": 5.0, "states_of_both_spins_at_fermi_level_per_eV_per_atom": 0.29, "plasma_energy_eV": 4.9, "root_mean_square_fermi_speed_1e6_m_per_s": 0.78, "coupling_weighted_logarithmic_mean_phonon_energy_meV": 11, "coupling_weighted_root_mean_square_phonon_energy_meV": 14, "lambda_times_mean_square_phonon_energy_meV2": 41, "phonon_energy_below_which_half_of_lambda_lies_meV": 12, "highest_phonon_energy_meV": 31}, "ground_state": {"method": "r²SCAN", "program": "dft", "energy_above_hull_meV_per_atom": 0, "magnetic_order": "none"}, "run_times": {"this_property": ["r²SCAN single point, 2 runs (6 atoms): 4 s (96 k-points) and 19 s (1,053 k-points) on 4 vCPUs (Intel Xeon).", "r²SCAN relaxation (6 atoms, 490 k-points, 4 steps): 11 s on 4 vCPUs (Intel Xeon).", "r²SCAN DFPT electron–phonon coupling with its ground state, Boltzmann resistivity and Eliashberg equations (6 atoms, 324 k-points, 12-point q-mesh, 6,144-point fine k- and q-mesh): 12 min on 16 vCPUs (Intel Xeon).", "Together these used 3.3 vCPU-hours."]}}